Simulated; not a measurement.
{"formula": "Na2CeVO4", "space_group": "P2/m", "property": "magnetic ground state among collinear orders", "method": {"name": "r²SCAN+U (U = 1 eV on Ce and 1 eV on V)", "program": "dft", "known_error": "On oxides and halides with a U in our tests, it told rightly whether a magnet has a net moment or is an antiferromagnet in 158 of 184, missed measured ordered moments by 0.3 μB on average, and gave an order to 10 of 11 that really have none."}, "notes": ["The moments are spins alone, and a site's is that within a sphere whose radius is about 0.4 of its atom's shortest bond.", "In our tests on oxides, the gap in r²SCAN with a U missed measured ones by 0.5 eV on average, and was about as often too wide as too narrow."], "caution": "Some of these results are doubtful; see the notes after them.", "values": {"magnetic_order": "antiferromagnetic", "kind_of_order_is_decided_in_this_method": false, "net_moment_μB_per_formula_unit": 0.0, "site_moments_μB": {"V": [2.11, -2.11]}, "list_of_orders": [{"order": "spins opposed in none of the V–V pairs at 3.40 Å, none at 5.50 Å and all at 5.78 Å", "energy_meV_per_magnetic_atom": -0.4}, {"order": "spins opposed in none of the V–V pairs at 3.40 Å, none at 5.50 Å and half at 5.78 Å", "energy_meV_per_magnetic_atom": -0.1}, {"order": "parallel spins", "energy_meV_per_magnetic_atom": 0}, {"order": "the ground state's order (spins opposed in all of the V–V pairs at 3.40 Å, all at 5.50 Å and none at 5.78 Å)", "energy_meV_per_magnetic_atom": 1.2}]}, "structure": {"cell": {"a": 5.5, "b": 3.387, "c": 5.792, "beta": 108.42}, "sites": [["Na", "1a", 0, 0, 0], ["Na", "1e", 0.5, 0.5, 0], ["Ce", "1f", 0, 0.5, 0.5], ["V", "1g", 0.5, 0, 0.5], ["O", "2m", 0.2474, 0, 0.7196], ["O", "2n", 0.2746, 0.5, 0.2898]], "relaxed_in": "r²SCAN+U (U = 1 eV on Ce and 1 eV on V)", "starting_structure": "a calculated one from the Alexandria database"}, "ground_state": {"method": "r²SCAN+U", "program": "dft", "energy_above_hull_meV_per_atom": 108}, "notes_on_the_results": {"notes": ["By their coarse meshes of k-points, the list's energies can be several meV off.", "The magnetic order is undecided, since the lowest states are too close to rank with confidence. One of them has a net moment of 3.0 μB per formula unit, and the values are for another. Spins are opposed in all of the V–V pairs at 3.39 Å. The spins form alternating (110) layers, 2.8 Å apart.", "This is the lowest state found from 11 collinear starts. The list's distances and energies, per V, are from rougher runs with fewer k-points, on the structure relaxed from parallel spins. With the two compared states relaxed and with the full k-points, this state lies 0.7 meV per V below parallel spins. The order that is lowest in the list has no final run to set against this one, so the pattern of the opposed spins is in doubt. The gap depends on the order: in r²SCAN+U and on the same k-points, another state, with a net moment of 3.0 μB per formula unit, has a gap that is 0.40 eV narrower. The list leaves out further states, from +1.3 up."]}}